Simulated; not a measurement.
{"formula": "Na2Li6PtO6", "space_group": "R-3", "property": "band gap", "method": {"name": "HSE06, without phonons or spin–orbit coupling, but for the values that name the coupling", "program": "dft", "known_error": "We have no test on such crystals, and in our tests on nine compounds of Pd, Pt or Ir without moments, none an oxide, fluoride or chloride, HSE06 missed the measured gap by 0.3 eV on average, either way."}, "notes": ["If this gap lies between the filled and the empty d levels of Pt, excitations within that shell can absorb light far below it.", "The change that spin–orbit coupling makes to the gap is from HSE06 made self-consistent with it.", "Coordinates of k are in the reciprocal axes of the conventional cell."], "structure": {"cell": {"a": 5.536, "c": 15.397}, "sites": [["Na", "6c", 0, 0, 0.335], ["Li", "18f", 0.0147, 0.3187, 0.213], ["Pt", "3a", 0, 0, 0], ["O", "18f", 0.0078, 0.3017, 0.0839]], "relaxed_in": "r²SCAN", "starting_structure": "a calculated one, made by putting other elements into a structure from the Materials Project or the Crystallography Open Database and relaxing it with the learned potential PET-OMat"}, "values": {"band_gap_eV": 3.8, "gap_type": "direct", "valence_top_at": "zone-boundary point k = (0, 0.5, 1)", "conduction_bottom_at": "zone-boundary point k = (0, 0.5, 1)", "least_direct_gap_eV": 3.8, "band_gap_with_spin_orbit_eV": 3.78, "least_direct_gap_with_spin_orbit_eV": 3.78}, "ground_state": {"method": "r²SCAN", "program": "dft", "energy_above_hull_meV_per_atom": 21, "band_gap_eV": 2.46, "band_gap_with_spin_orbit_eV": 2.42, "magnetic_order": "none"}, "run_times": {"this_property": ["HSE06 single point (15 atoms, 4×4×4 k-mesh): 14 s on 16 vCPUs (Intel Xeon).", "HSE06 single point with band energies (15 atoms, 3×3×3 k-mesh, bands at 2 k-points): 18 s on 16 vCPUs (Intel Xeon).", "HSE06+SOC single point with band energies (15 atoms, 3×3×3 k-mesh, bands at 2 k-points): 2.0 min on 16 vCPUs (Intel Xeon).", "Together these used 41 vCPU-minutes."]}}